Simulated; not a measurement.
{"material": "A free film of monoclinic (P2₁/c) HfO2 with (-111) faces, 5 layers of cations thick, in a 1×2 cell, at its crystal's own lattice, bare", "series": ["A free film of monoclinic (P2₁/c) HfO2 with (-111) faces, 5 layers of cations thick, at its crystal's own lattice, bare. What changes is the cell, in which a larger one allows more reconstructions.", "A free film of a compound in the phase monoclinic (P2₁/c) with (-111) faces, 5 layers of cations thick, in a 1×2 cell, at its crystal's own lattice, bare. What changes is the compound."], "method": "Plane-wave PAW DFT in VASP 6.6.1, with static nuclei and a 600 eV cutoff, on a neutral periodic film of Hf40O80 with 14 Å of vacuum and a dipole correction. It was cut from the crystal's r²SCAN+rVV10 structure (indexed on a cell of 5.087, 5.183 and 5.249 Å at 90.0°, 99.3° and 90.0°), with a face of 6.693 × 14.524 Å at 63.7°. Energies are on a 1×1 k-mesh that is shifted off Γ. Levels are on a 2×1 one with Γ, which can miss a band's edge, and so are HSE06's energies, as differences from r²SCAN+rVV10's. One-shot HSE06 is HSE06's energy and levels on r²SCAN+rVV10's orbitals, without self-consistency. There is no vibrational energy, substrate or electrode. The learned potential PET-MAD, with an electrostatic term of ours, relaxed 402 arrangements of a face on 1 cut between the layers of cations, with the inside held, and then 14 whole films. With its steps, r²SCAN+rVV10 relaxed 1 structure. No larger cell was searched, and no other phase unless the film fell into it. Every atom was free, with no symmetry. The other functionals' values are single points on that structure and on its crystal's. By our own marks, a film keeps its phase if at most a twentieth of its middle layers' bonds break, as few are new, and as vectors they lie within 0.42 Å of the crystal's on average. A bond that moves by over 1.2 Å counts as broken.", "known_errors": ["r²SCAN+rVV10's bare surface energies, as means over Wulff shapes, against 17 measured on oxides, nearly all by calorimetry on powders: 28% off on average (our mark is 25%), and 7 are too large in size; the changes between them are 79% off (mark 50%), and 37 of 49 go the right way. This missed our marks. The measurements disagree too: monoclinic ZrO2 has 3.45 J/m² by its heat of solution (Radha et al., 2009), and 1.93 by that of adsorbing water (Drazin and Castro, 2015).", "r²SCAN+rVV10's shifts of the outer atoms, against 18 from diffraction on TiO2, Al2O3, MgO and ZnO: 64% off on average (our mark is 40%), and 12 are too large in size; 16 of 18 have the right sign. This missed our marks.", "The crystals' ionisation energies in HSE06, one-shot or self-consistent, against 9 from photoemission on oxides and GaN: 7% off on average (our mark is 10%), and 3 are too large in size; the changes between them are 71% off (mark 50%), and 24 of 27 go the right way. This missed our marks.", "A search with twice the effort, from another seed, found a lower form, by over 0.02 J/m², in 0 of 40 bare films that keep their phase. The largest gain was 0.00 J/m², or 0% of their mean surface energy.", "The records give the forms so found, but a film with no such start may have missed as much.", "In PBEsol, Quantum ESPRESSO's energies for each area differ from VASP's by 1.1% on average, in 82 of our bare films.", "On average over the 348 of our bare HfO2 films that had both, one-shot HSE06 differs from self-consistent HSE06 by 0.3% in the energy for each area, +0.05 eV (+0.6%) in the ionisation energy and +0.13 eV (+2.5%) in the gap.", "Another code, our DFT code, with its own PAW files, puts the polar, antipolar and tetragonal crystals' r²SCAN+rVV10 energies over the monoclinic's within 2.1 meV per cation of VASP's, and within 3.5%."], "thickness_at_the_crystal's_density_nm": 1.57, "r²SCAN+rVV10_phase": "Of the 100 bonds that its middle has as cut, it has broken 0, and it has made 0 new. As vectors they lie 0.02 Å from the crystal's. The coordination there is 6.7. So it keeps its phase.", "energies": {"about": "The film's energy over that of its crystal, for the area of its two faces, so it's their mean.", "surface_energy_J_per_m2": {"r²SCAN+rVV10": 1.504, "r²SCAN": 1.262, "PBEsol": 1.178, "LDA": 1.396, "one-shot HSE06": 1.127, "spread_as_percent_of_the_main_value": 25}, "the_compound's_usual_phase": "monoclinic (P2₁/c)", "the_film's_energy_over_that_phase's_crystal_meV_per_cation": {"r²SCAN+rVV10": 409.0, "r²SCAN": 343.2, "PBEsol": 320.3, "LDA": 379.5, "one-shot HSE06": 306.5}}, "r²SCAN+rVV10_stress": {"about": "The film's stress beyond its crystal's, as the mean of its two faces. It's positive where a face would shrink, and x is along the cell's first axis.", "surface_stress_N_per_m": {"xx": 3.95, "yy": 2.41, "xy": 0.09}}, "levels_eV": {"the_top's_vacuum_over_the_bottom's": {"r²SCAN+rVV10": 0.0, "r²SCAN": 0.0, "PBEsol": 0.0, "LDA": 0.0}, "about_the_edges": "Against the vacuum beside each face. The film's own edges are its last filled and first empty levels, wherever in the film they lie. The crystal's edges are those of the bulk, placed by the mean potential at the middle layers' cations, so they leave out surface states and confinement.", "the_film's_own_edges": {"r²SCAN+rVV10": {"top": {"ionisation_energy": 6.84, "electron_affinity": 2.62}, "bottom": {"ionisation_energy": 6.84, "electron_affinity": 2.62}, "gap": 4.22}, "one-shot HSE06": {"top": {"ionisation_energy": 7.6, "electron_affinity": 2.16}, "bottom": {"ionisation_energy": 7.6, "electron_affinity": 2.16}, "gap": 5.44}}, "the_crystal's_edges": {"r²SCAN+rVV10": {"top": {"ionisation_energy": 7.28, "electron_affinity": 2.73}, "bottom": {"ionisation_energy": 7.28, "electron_affinity": 2.73}, "gap": 4.56}, "one-shot HSE06": {"top": {"ionisation_energy": 8.02, "electron_affinity": 2.27}, "bottom": {"ionisation_energy": 8.02, "electron_affinity": 2.27}, "gap": 5.75}}}, "r²SCAN+rVV10_structure": {"about": "Coordinations are Hoppe's effective ones, with their weighted bond lengths. An anion's charge is Bader's, with its hydrogens'. A face's anions are those down to 1.2 Å under its outer layer of cations.", "space_group_within_0.05_A": "P-1", "its_cut_leaves_two_like_faces": true, "the_crystal": {"coordination": 6.8, "bond_A": 2.125, "bader_charge_e": 2.65, "anions": ["8 O on 3 cations at 2.08 Å, -1.30 e", "8 O on 4 cations at 2.19 Å, -1.35 e"]}, "layers_of_cations_from_the_top": {"coordination": [5.8, 6.8, 6.7, 6.8, 5.8], "bond_A": [2.106, 2.125, 2.124, 2.125, 2.106], "bader_charge_e": [2.62, 2.66, 2.65, 2.66, 2.62]}, "spacings_between_them_A": [3.15, 3.14, 3.14, 3.15], "their_changes_from_the_crystal's_percent": [0.5, 0.1, 0.1, 0.5], "each_face's_anions_and_any_foreign_ones_inside": {"top": ["2 O on 2 cations at 1.97 Å, -1.21 e", "8 O on 3 cations at 2.13 Å, -1.33 e", "4 O on 4 cations at 2.18 Å, -1.35 e"], "bottom": ["2 O on 2 cations at 1.97 Å, -1.21 e", "8 O on 3 cations at 2.13 Å, -1.33 e", "4 O on 4 cations at 2.18 Å, -1.35 e"]}, "cell_A": [[6.693, 0.0, 0.0], [6.442, 13.017, 0.0], [0.0, 0.0, 29.0]], "fractional_positions": {"O": "0.7806 0.6071 0.7594; 0.7806 0.1071 0.7594; 0.1593 0.6724 0.7442; 0.1593 0.1724 0.7442; 0.6929 0.4293 0.7402; 0.6929 0.9293 0.7402; 0.3929 0.2624 0.7282; 0.3929 0.7624 0.7282; 0.1253 0.9436 0.7186; 0.1253 0.4436 0.7186; 0.8018 0.7655 0.6925; 0.8018 0.2655 0.6925; 0.3560 0.5285 0.6852; 0.3561 0.0285 0.6852; 0.7077 0.5938 0.6733; 0.7077 0.0938 0.6733; 0.0982 0.7985 0.6519; 0.0982 0.2985 0.6519; 0.4568 0.8546 0.6388; 0.4568 0.3546 0.6388; 0.0111 0.6176 0.6308; 0.0111 0.1176 0.6308; 0.6976 0.9408 0.6157; 0.6976 0.4408 0.6157; 0.4187 0.6300 0.6001; 0.4187 0.1300 0.6001; 0.1044 0.9520 0.5858; 0.1044 0.4520 0.5858; 0.6599 0.7163 0.5783; 0.6599 0.2163 0.5783; 0.0218 0.7760 0.5659; 0.0218 0.2760 0.5659; 0.4039 0.9773 0.5428; 0.4039 0.4773 0.5428; 0.7607 0.0398 0.5298; 0.7607 0.5398 0.5298; 0.3193 0.8020 0.5224; 0.3193 0.3020 0.5224; 0.0017 0.1259 0.5077; 0.0017 0.6259 0.5077; 0.7256 0.8129 0.4923; 0.7256 0.3129 0.4923; 0.4079 0.6368 0.4776; 0.4079 0.1368 0.4776; 0.9666 0.8990 0.4702; 0.9666 0.3990 0.4702; 0.3233 0.9616 0.4572; 0.3233 0.4616 0.4572; 0.7055 0.1628 0.4341; 0.7055 0.6628 0.4341; 0.0673 0.2225 0.4217; 0.0673 0.7225 0.4217; 0.6228 0.9868 0.4142; 0.6228 0.4868 0.4142; 0.3086 0.3088 0.3998; 0.3086 0.8088 0.3998; 0.0296 0.9980 0.3843; 0.0296 0.4980 0.3843; 0.7161 0.3212 0.3692; 0.7161 0.8212 0.3692; 0.2703 0.0843 0.3612; 0.2703 0.5842 0.3612; 0.6290 0.1403 0.3481; 0.6290 0.6403 0.3481; 0.0193 0.3451 0.3267; 0.0193 0.8451 0.3267; 0.3710 0.4104 0.3148; 0.3710 0.9104 0.3148; 0.9253 0.1733 0.3075; 0.9253 0.6733 0.3075; 0.6018 0.4952 0.2814; 0.6018 0.9952 0.2814; 0.3342 0.1765 0.2718; 0.3342 0.6765 0.2718; 0.0341 0.5096 0.2598; 0.0341 0.0096 0.2598; 0.5678 0.2664 0.2558; 0.5678 0.7664 0.2558; 0.9465 0.3318 0.2406; 0.9465 0.8318 0.2406", "Hf": "0.5250 0.6002 0.7287; 0.5250 0.1002 0.7287; 0.0388 0.8218 0.7194; 0.0388 0.3218 0.7194; 0.9879 0.6015 0.7100; 0.9879 0.1015 0.7100; 0.4781 0.3762 0.7094; 0.4781 0.8762 0.7094; 0.8204 0.7839 0.6201; 0.8204 0.2839 0.6201; 0.3384 0.0121 0.6121; 0.3384 0.5121 0.6121; 0.7759 0.5605 0.6051; 0.7759 0.0605 0.6051; 0.3009 0.7851 0.5958; 0.3009 0.2851 0.5958; 0.1235 0.9700 0.5118; 0.1235 0.4700 0.5118; 0.6474 0.1935 0.5030; 0.6474 0.6935 0.5030; 0.0799 0.7453 0.4970; 0.0799 0.2453 0.4970; 0.6037 0.9688 0.4882; 0.6037 0.4688 0.4882; 0.4264 0.1537 0.4042; 0.4264 0.6537 0.4042; 0.9513 0.3783 0.3949; 0.9513 0.8783 0.3949; 0.3888 0.4267 0.3879; 0.3888 0.9267 0.3879; 0.9068 0.1549 0.3799; 0.9068 0.6549 0.3799; 0.2490 0.5626 0.2906; 0.2490 0.0626 0.2906; 0.7392 0.3374 0.2900; 0.7392 0.8374 0.2900; 0.6883 0.1170 0.2806; 0.6883 0.6170 0.2806; 0.2022 0.3387 0.2713; 0.2022 0.8387 0.2713"}}, "run_times": ["a crystal's r²SCAN+rVV10 relaxation in VASP, with steps from PET-MAD (12 atoms): 473 s on 16 vCPUs (AMD EPYC).", "a search of the faces with the learned potential PET-MAD, 4 runs (60 to 120 atoms): 224 to 803 s each on 16 vCPUs (AMD EPYC, Intel Xeon).", "a film's r²SCAN+rVV10 relaxation in VASP, with steps from PET-MAD (60 atoms): 847 s on 16 vCPUs (AMD EPYC).", "a film's r²SCAN+rVV10 relaxation in VASP, with steps from PET-MAD (120 atoms): 1,203 s on 32 vCPUs (AMD EPYC).", "relaxations with the learned potential PET-MAD (60 atoms): 51 s on 8 vCPUs (Intel Xeon).", "a film's single points in VASP, in r²SCAN+rVV10, r²SCAN, PBEsol and the LDA, with Bader's charges by critic2 (120 atoms): 2,521 s on 32 vCPUs (AMD EPYC).", "a film's one-shot HSE06 single point in VASP, after one in r²SCAN+rVV10 (120 atoms): 1,830 s on 32 vCPUs (AMD EPYC).", "a crystal's single points in VASP, in r²SCAN+rVV10, r²SCAN, PBEsol and the LDA, with Bader's charges by critic2 (24 atoms): 318 s on 8 vCPUs (AMD EPYC).", "a crystal's one-shot HSE06 single point in VASP, after one in r²SCAN+rVV10 (24 atoms): 287 s on 16 vCPUs (AMD EPYC).", "a crystal's single points in VASP, in r²SCAN+rVV10, r²SCAN, PBEsol and the LDA, with Bader's charges by critic2 (12 atoms): 176 s on 16 vCPUs (AMD EPYC).", "a crystal's one-shot HSE06 single point in VASP, after one in r²SCAN+rVV10 (12 atoms): 135 s on 8 vCPUs (AMD EPYC)."]}